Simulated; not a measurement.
{"formula": "Ba5PdAu2O", "space_group": "Cmc2_1", "property": "electric field gradients and quadrupole couplings", "method": {"name": "r²SCAN", "program": "dft", "known_error": "These runs use's own PAW data, which differ from the ground state's."}, "notes": ["The gradients are for atoms at rest. Vzz is the tensor's principal value of largest size. A coupling is the size of eQVzz/h, for the isotope's tabulated quadrupole moment Q (Stone, IAEA, INDC(NDS)-0833, 2021). A site's number counts its element's sites in the structure's order.", "Spin–orbit coupling is left out, which can move the gradients at and beside Au. In our tests it moved some heavy elements' by next to nothing, and Bi's in Bi₂Se₃ by over half."], "caution": "Some of these results are doubtful; see the notes after them.", "structure": {"cell": {"a": 4.562, "b": 19.781, "c": 13.884}, "sites": [["Ba", "4a", 0, 0.0088, 0], ["Ba", "4a", 0, 0.1577, 0.2585], ["Ba", "4a", 0, 0.1698, 0.6227], ["Ba", "4a", 0, 0.2085, 0.933], ["Ba", "4a", 0, 0.4749, 0.2339], ["Pd", "4a", 0, 0.3144, 0.2841], ["Au", "4a", 0, 0.3697, 0.5795], ["Au", "4a", 0, 0.3862, 0.9258], ["O", "4a", 0, 0.0436, 0.6559]], "relaxed_in": "r²SCAN", "starting_structure": "a calculated one from the Alexandria database"}, "values": {"sites": {"Ba1": {"Vzz_1e21_V_per_m2": -6.31, "asymmetry": 0.02, "isotope": "137Ba", "quadrupole_coupling_size_MHz": 36.0, "highest_NQR_line_MHz": 18.0}, "Ba2": {"Vzz_1e21_V_per_m2": 6.23, "asymmetry": 0.84, "isotope": "137Ba", "quadrupole_coupling_size_MHz": 35.6, "highest_NQR_line_MHz": 19.8}, "Ba3": {"Vzz_1e21_V_per_m2": -10.1, "asymmetry": 0.05, "isotope": "137Ba", "quadrupole_coupling_size_MHz": 57.6, "highest_NQR_line_MHz": 28.8}, "Ba4": {"Vzz_1e21_V_per_m2": 4.17, "asymmetry": 0.84, "isotope": "137Ba", "quadrupole_coupling_size_MHz": 23.8, "highest_NQR_line_MHz": 13.2}, "Ba5": {"Vzz_1e21_V_per_m2": -18.1, "asymmetry": 0.14, "isotope": "137Ba", "quadrupole_coupling_size_MHz": 104, "highest_NQR_line_MHz": 52.0}, "Pd": {"Vzz_1e21_V_per_m2": null}, "Au1": {"Vzz_1e21_V_per_m2": -7.32, "asymmetry": 0.47, "Vzz_axis": "at 64° to its shortest bond (to Ba)", "isotope": "197Au", "quadrupole_coupling_size_MHz": 96.8, "highest_NQR_line_MHz": 50.1}, "Au2": {"Vzz_1e21_V_per_m2": -15.8, "asymmetry": 0.51, "Vzz_axis": "at 83° to its shortest bond (to Ba)", "isotope": "197Au", "quadrupole_coupling_size_MHz": 209, "highest_NQR_line_MHz": 109}, "O": {"Vzz_1e21_V_per_m2": -0.84, "asymmetry": 0.35, "isotope": "17O", "quadrupole_coupling_size_MHz": 0.519, "highest_NQR_line_MHz": 0.152}}}, "ground_state": {"method": "r²SCAN", "program": "dft", "energy_above_hull_meV_per_atom": 36, "magnetic_order": "none"}, "notes_on_the_results": {"notes": ["In 10²¹ V/m², Vzz comes out as −4.63 (asymmetry 0.54) at Pd. That isn't given as a value, since it's what is left of large parts that cancel, on which our codes have disagreed.", "At Au1, a coarser mesh of k-points changes the gradient by 6%.", "By Löwdin's projections in the DFT code, Au1's d orbitals hold 9.74 electrons, and dxy + dx²−y² − (dxz + dyz)/2 − dz² is −0.01, with z along the axis of Vzz; Au2's d orbitals hold 9.74 electrons, and dxy + dx²−y² − (dxz + dyz)/2 − dz² is 0.00, with z along the axis of Vzz. These counts move charge from anions to cations, so they compare only between sites with like neighbours, and to about 0.03 electron. A positive imbalance makes Vzz more positive, but uneven p orbitals, which aren't counted, often outweigh it.", "The gradient at Au1 and Au2 is less sure than the known error says. Those of linear gold(I) were 11 to 38% too small, and those of square-planar gold(III) up to 1.9 mm/s off, most of all where the measured one is near zero.", "At Ba1, Ba2, Ba3, Ba4, Ba5 and O, a coarser mesh of k-points may change the gradient by up to a quarter, or by 0.04 × 10²¹ V/m² where it is small.", "Where the asymmetry is near 1, Vzz's sign and axis say little."]}, "run_times": {"this_property": ["r²SCAN single point with electric field gradients (18 atoms, 432 k-points): 93 s on 16 vCPUs (Intel Xeon).", "r²SCAN single point with electric field gradients on a coarser k-mesh as a check (18 atoms, 144 k-points): 3.3 min on 4 vCPUs (Intel Xeon).", "r²SCAN single point (18 atoms, 144 k-points): 35 s on 16 vCPUs (AMD EPYC).", "Together these used 47 vCPU-minutes."]}}